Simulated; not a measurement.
{"material": "amorphous Hf₅₀Y₂₈Ti₁₄Zr₈ oxide", "family": "amorphous high-κ oxides", "design": {"base": "Hf", "second": "Ti", "second_percent": 14, "third": "Zr", "third_percent": 8, "fourth": "Y", "fourth_percent": 28, "nitrogen": 0}, "nominal_atomic_percent": {"Hf": 17.48, "O": 65.03, "Ti": 4.9, "Y": 9.79, "Zr": 2.8}, "method": "One cell of this glass, which learned potentials quenched from the melt and DFT then relaxed. One cell's values scatter about the glass's. Springs kept the hot anions from pairing. So fast a quench leaves more disorder than a real glass has, and the composition may really crystallise or unmix. VASP then calculated the cells in r²SCAN+rVV10 at one k-point, without spin. A cell counts as relaxed if no force is over 0.15 eV/Å. A learned potential proposes how the ions follow a strain or a field, and directions in which it slides are pinned. That can leave one cell's modulus a fifth too high. The moduli are Voigt's averages, an upper bound. Neighbours are counted within 1.32 times the cation's usual distance to its three nearest anions, and their means are over the cations. The mean bond length averages each kind of bond's median. The formation energy is from the elements' crystals and molecules, whose runs had their own cutoff and k-meshes, with no correction. The electrons' responses are plain r²SCAN's. The spectrum is of independent electrons on a finer mesh, with the empty bands raised by HSE06's shift. Tauc's line is fitted where α is 30,000 to 200,000 per cm, and no gap is given where it ends well below the cells' lowest transitions. The index is at 633 nm, from ε∞ in a finite field, with that spectrum's dispersion.", "check_against_measurements": {"summary": "Against measurements on dense films and bulk glasses of oxides and oxynitrides, this method's mean error, and its root-mean-square error in a change, were: density 1% low and 5% (45 cases); Young's modulus 18% low and 21% (29 cases); index 1% high and 3% (34 cases); dielectric constant κ 3% low and 37% (76 cases); Tauc gap 13% low and 23% (31 cases, and 1 with no value). Over amorphous materials of all sorts, they were 1% high and 2% for 50 bond lengths, and 1% high and 13% for 53 coordination numbers. No formation energy or thermal conductivity was compared.", "properties": {"density": {"bar": "met", "least_change_taken_as_resolved": "12%"}, "Young's modulus": {"bar": "missed, with an error in a change of 21% (23% among films), against a bar of 11% and 64% for predicting no change", "least_change_taken_as_resolved": "26%"}, "refractive index": {"bar": "missed, with an error in a change of 4.1% among films, against a bar of 3.5% and 19% for predicting no change", "least_change_taken_as_resolved": "7%"}, "dielectric constant κ": {"bar": "missed, with an error in a change of 37% (45% among films), against a bar of 15% and 90% for predicting no change", "least_change_taken_as_resolved": "57%"}, "Tauc gap": {"bar": "missed, with an error in a change of 23%, against a bar of 9% and 39% for predicting no change", "least_change_taken_as_resolved": "26%"}, "mean bond length": {"bar": "missed, with an error in a change of 2.7% among films, against a bar of 2% and 22% for predicting no change", "least_change_taken_as_resolved": "4%"}, "mean coordination number": {"bar": "missed, with an error in a change of 13% (15% among films), against a bar of 10% and 69% for predicting no change", "least_change_taken_as_resolved": "17%"}}}, "atoms_in_the_cell": {"Hf": 18, "O": 65, "Ti": 5, "Y": 10, "Zr": 2}, "density_g_per_cm3": 7.498, "youngs_modulus_gpa": 154.818, "mean_coordination": 6.4, "mean_bond_length_angstrom": 2.156, "formation_energy_ev_per_atom": -3.729, "static_dielectric_constant": 20.976, "refractive_index": 2.129, "tauc_gap_ev": 4.306, "bulk_modulus_gpa": 142.773, "shear_modulus_gpa": 58.676, "electronic_dielectric_constant": 4.384, "hse06_gap_between_levels_at_gamma_ev": 4.339, "failures": [], "structure_from_the_learned_potential": {"cubic_cell_side_angstrom": 10.733, "positions_angstrom": {"Hf": [[8.802, 8.528, 5.512], [9.871, 6.701, 1.206], [7.951, 0.189, 8.277], [6.869, 3.105, 6.035], [7.843, 5.241, 9.138], [5.452, 9.05, 6.733], [8.299, 9.821, 1.888], [3.584, 0.543, 1.467], [8.713, 5.11, 3.687], [9.375, 1.79, 3.534], [9.801, 5.614, 6.678], [6.473, 0.233, 4.253], [0.078, 2.619, 8.831], [3.035, 4.242, 6.787], [0.123, 0.121, 6.742], [3.7, 1.138, 6.017], [1.861, 7.502, 6.422], [4.117, 8.813, 3.622]], "O": [[9.24, 9.549, 7.287], [3.811, 2.319, 7.689], [5.024, 4.052, 6.186], [5.628, 4.555, 1.592], [0.979, 0.678, 8.813], [6.672, 1.759, 7.628], [6.823, 4.324, 4.318], [8.231, 6.545, 5.229], [8.096, 6.495, 2.384], [0.006, 5.006, 0.593], [1.611, 4.932, 5.07], [5.317, 2.923, 9.971], [10.639, 1.515, 5.257], [1.622, 3.429, 10.061], [9.96, 8.698, 1.672], [2.997, 6.375, 10.535], [2.098, 0.049, 6.411], [10.352, 9.74, 5.018], [10.542, 7.338, 5.733], [2.793, 2.677, 5.009], [5.222, 10.314, 2.675], [2.481, 4.322, 2.01], [3.293, 4.77, 8.677], [8.987, 6.981, 8.017], [9.981, 4.492, 8.511], [7.701, 4.615, 7.109], [7.139, 10.027, 6.07], [7.561, 0.924, 2.466], [4.631, 0.013, 7.675], [9.275, 9.86, 9.78], [6.867, 8.936, 0.758], [4.358, 0.363, 10.251], [3.507, 6.188, 6.478], [4.387, 7.779, 1.88], [5.57, 8.095, 4.784], [7.952, 3.659, 10.164], [6.639, 9.303, 8.581], [7.921, 1.653, 4.95], [10.539, 5.904, 3.074], [1.04, 5.96, 7.404], [8.347, 6.543, 10.62], [7.953, 9.316, 3.731], [0.438, 2.885, 3.261], [2.21, 9.586, 0.206], [9.49, 1.418, 7.755], [6.016, 7.202, 7.231], [1.866, 1.452, 1.151], [4.437, 8.5, 10.004], [4.03, 5.708, 3.825], [8.702, 3.398, 2.497], [3.462, 8.449, 7.385], [5.397, 1.866, 4.841], [2.652, 10.139, 2.929], [1.646, 7.432, 1.932], [1.166, 3.126, 7.053], [2.322, 7.906, 4.448], [9.758, 4.127, 5.239], [0.865, 8.811, 7.871], [0.133, 7.478, 10.137], [5.95, 5.73, 9.787], [10.2, 2.077, 10.727], [4.569, 2.19, 1.814], [4.565, 10.233, 5.155], [10.076, 0.309, 2.325], [6.886, 0.678, 10.012]], "Ti": [[5.173, 1.635, 8.807], [5.86, 9.716, 10.165], [0.855, 3.148, 5.119], [2.969, 7.93, 0.708], [9.965, 8.36, 8.806]], "Y": [[0.76, 9.186, 3.262], [3.848, 4.177, 0.139], [0.296, 0.055, 0.2], [4.411, 6.666, 8.59], [6.367, 6.591, 1.06], [4.624, 3.64, 3.476], [2.766, 10.047, 8.719], [5.778, 6.05, 5.424], [6.909, 2.699, 0.935], [1.14, 5.545, 9.51]], "Zr": [[0.695, 3.22, 1.235], [2.068, 5.847, 3.314]]}}, "structure_relaxed_by_dft": {"cubic_cell_side_angstrom": 10.721, "positions_angstrom": {"Hf": [[8.696, 8.609, 5.449], [9.85, 6.703, 1.217], [8.08, 0.297, 8.631], [6.867, 3.041, 6.052], [7.847, 5.107, 9.129], [5.418, 9.079, 6.694], [8.261, 9.926, 1.687], [3.627, 0.503, 1.435], [8.696, 5.106, 3.689], [9.368, 1.769, 3.557], [9.769, 5.693, 6.666], [6.468, 0.208, 4.177], [0.114, 2.653, 8.829], [3.04, 4.263, 6.744], [0.052, 0.153, 6.733], [3.632, 1.128, 5.92], [1.851, 7.503, 6.393], [4.08, 8.761, 3.597]], "O": [[9.129, 9.641, 7.331], [3.714, 2.33, 7.624], [5.039, 4.037, 6.23], [5.636, 4.504, 1.594], [0.976, 0.701, 8.773], [6.68, 1.726, 7.764], [6.837, 4.291, 4.362], [8.217, 6.578, 5.224], [8.075, 6.443, 2.369], [0.049, 5.014, 0.634], [1.594, 4.999, 5.09], [5.296, 2.79, 9.982], [10.606, 1.584, 5.281], [1.635, 3.437, 10.049], [9.916, 8.712, 1.65], [2.999, 6.361, 10.506], [2.03, 0.037, 6.326], [10.233, 9.834, 4.991], [10.515, 7.423, 5.719], [2.783, 2.74, 4.988], [5.217, 10.229, 2.568], [2.51, 4.306, 1.998], [3.282, 4.758, 8.653], [8.948, 7.005, 8.029], [9.961, 4.523, 8.512], [7.677, 4.617, 7.082], [7.071, 9.915, 5.886], [7.556, 0.974, 2.524], [4.535, 0.062, 7.54], [9.352, 9.829, 9.858], [6.913, 8.746, 0.743], [4.454, 0.328, 10.188], [3.527, 6.206, 6.475], [4.354, 7.686, 1.885], [5.465, 8.026, 4.807], [7.936, 3.448, 10.041], [6.575, 9.602, 8.568], [7.912, 1.619, 4.987], [10.519, 5.948, 3.095], [1.013, 6.018, 7.413], [8.355, 6.371, 10.611], [7.942, 9.338, 3.586], [0.441, 2.9, 3.279], [2.287, 9.582, 0.137], [9.475, 1.492, 7.781], [6.041, 7.289, 7.293], [1.932, 1.47, 1.126], [4.534, 8.428, 10.027], [4.013, 5.674, 3.858], [8.718, 3.39, 2.515], [3.435, 8.447, 7.386], [5.395, 1.851, 4.875], [2.607, 10.079, 2.849], [1.613, 7.419, 1.893], [1.167, 3.176, 7.05], [2.299, 7.89, 4.414], [9.759, 4.176, 5.257], [0.834, 8.857, 7.814], [0.116, 7.475, 10.106], [5.921, 5.597, 9.761], [10.23, 2.067, 10.714], [4.607, 2.127, 1.858], [4.518, 10.222, 5.052], [10.081, 0.354, 2.28], [7.225, 0.487, 10.54]], "Ti": [[5.05, 1.646, 8.683], [5.877, 9.667, 10.245], [0.825, 3.208, 5.127], [2.961, 7.901, 0.707], [9.973, 8.352, 8.759]], "Y": [[0.685, 9.142, 3.282], [3.884, 4.149, 0.111], [0.383, 0.061, 0.238], [4.415, 6.645, 8.587], [6.36, 6.531, 1.03], [4.641, 3.634, 3.476], [2.733, 10.06, 8.648], [5.819, 6.026, 5.505], [6.927, 2.645, 0.97], [1.145, 5.547, 9.504]], "Zr": [[0.72, 3.212, 1.252], [2.074, 5.835, 3.293]]}}, "run_times": ["melt and quench on the learned potential PET-MAD-S 1.6 (with VASP's single points, to correct its pressure), 6 runs (100 to 103 atoms): 4,330 to 12,809 s each on 4 vCPUs (AMD EPYC, Intel Xeon).", "r²SCAN+rVV10 relaxation in VASP, 6 runs (100 to 103 atoms): 393 to 1,565 s each on 16 vCPUs (AMD EPYC, Intel Xeon).", "r²SCAN response to a field in VASP, 4 runs (100 to 103 atoms): 869 to 2,163 s each on 16 vCPUs (AMD EPYC, Intel Xeon).", "r²SCAN+rVV10 force constants in VASP, 4 runs (100 to 103 atoms): 525 to 1,603 s each on 16 vCPUs (AMD EPYC, Intel Xeon).", "r²SCAN+rVV10 elastic constants in VASP, 6 runs (100 to 103 atoms): 641 to 1,733 s each on 16 vCPUs (AMD EPYC, Intel Xeon).", "HSE06 levels in VASP, 4 runs (100 to 103 atoms): 214 to 301 s each on 16 vCPUs (AMD EPYC, Intel Xeon).", "r²SCAN optical spectrum in VASP, 4 runs (100 to 103 atoms): 503 to 1,162 s each on 16 vCPUs (AMD EPYC, Intel Xeon)."]}